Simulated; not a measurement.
{"formula": "Ni2NbGa", "space_group": "Fm-3m", "property": "relaxed structure and ground state", "method": {"name": "revPBE+D3", "program": "dft", "in_general": "The crystal is relaxed with density functional theory in a plane-wave PAW code, using revPBE+D3, with spin. That is revPBE, a GGA functional, with the D3(BJ) correction for dispersion forces. DFT starts from a learned potential's guess (PET-MAD or PET-OMat) where that lies near the starting structure, and from the starting structure too where the guess goes far. A few collinear magnetic orders are tried wherever a moment survives, and the relaxation keeps the starting symmetry unless such an order lowers it. All this is at 0 K, for perfectly ordered crystals, without zero-point energy, spin–orbit coupling or a Hubbard U."}, "structure": {"cell": {"a": 5.891}, "sites": [["Ni", "8c", 0.25, 0.25, 0.25], ["Nb", "4a", 0, 0, 0], ["Ga", "4b", 0.5, 0.5, 0.5]], "relaxed_in": "revPBE+D3", "starting_structure": "a calculated one from the Materials Project", "before_relaxation": {"space_group": "Fm-3m", "cell": {"a": 5.947}, "sites": [["Ni", "8c", 0.25, 0.25, 0.25], ["Nb", "4a", 0, 0, 0], ["Ga", "4b", 0.5, 0.5, 0.5]]}}, "values": {"volume_Å3_per_atom": 12.77, "density_g_per_cm3": 9.1, "formation_energy_eV_per_atom": -0.394, "band_gap_eV": 0.0, "magnetic_order": "none"}, "notes_on_the_results": {"notes": ["Relaxed Ni₂NbGa: space group Fm-3m, 4 atoms in the primitive cell, 12.77 Å³ per atom, 9.10 g/cm³", "Neighbours: Ni has 4 Nb at 2.55 Å, 4 Ga at 2.55 Å and 6 Ni at 2.95 Å. Nb has 8 Ni at 2.55 Å and 6 Ga at 2.95 Å. Ga has 8 Ni at 2.55 Å and 6 Nb at 2.95 Å.", "Formation energy: −0.394 eV per atom, from ferromagnetic fcc Ni (space group Fm-3m), bcc Nb (space group Im-3m) and α-Ga (space group Cmce).", "Magnetism: no moments. No lower state came from starting with parallel spins.", "Band gap (revPBE+D3): none, so it is a metal. The density of states at the Fermi level, averaged over about 0.1 eV, is 0.54 per eV per atom."]}, "run_times": {"this_calculation": ["revPBE+D3 single point, 4 runs (4 atoms): from 4 s (9×9×9 k-mesh, spin-polarised, light settings) to 14 s (6×6×6 k-mesh, spin-polarised) on 4 vCPUs, summing to 26 s.", "revPBE+D3 relaxation, 2 runs (4 atoms): 14 s (9×9×9 k-mesh, 5 steps) and 28 s (16×16×16 k-mesh, 4 steps) on 4 vCPUs (Intel Xeon).", "revPBE+D3 single point with band energies (4 atoms, 1,024 k-points, bands at 145 k-points): 5 s on 4 vCPUs (AMD EPYC).", "s-dftd3, D3 dispersion energies at several volumes (4 atoms): 2 s on 4 vCPUs (AMD EPYC).", "Together these used 5.0 vCPU-minutes."]}}